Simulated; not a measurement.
{"subject": "Diffusion of one Mn adatom on monolayer MoTe₂", "series": ["Adatoms on monolayer MoTe₂, in which the adatom changes", "Mn adatoms on free-standing monolayers, in which the monolayer changes"], "substrate": "The cell has Mo₁₆Te₃₂ and one adatom, in 14.16 × 14.16 Å at 60°, and is 19.1 Å high. The sheet is free-standing, with no atom held, and its unstrained r²SCAN+rVV10 lattice constant is 3.540 Å. The clean slab was relaxed in each semilocal method, also from one random shake, which found nothing lower by over 0.02 eV.", "method": {"r²SCAN+rVV10": "Plane-wave PAW in the DFT code, with a cutoff of 510 eV (the middle of a smooth one), 2 × 2 k-points centred on Γ, Gaussian smearing of 0.01 eV extrapolated to zero, and a dipole correction. Spin is collinear, with a free moment. Each site and saddle is converged to 0.03 eV/Å on DFT's own forces, and each saddle's DFT curvature along its path is negative or nearly zero, unless a doubt says otherwise. Forces had an SCF tolerance of 1e-6 eV an atom, which is looser than the default. Each energy had the default, and the program's search for lower electronic states.", "rev-vdW-DF2": "Converged in the same way at its own lattice constant (-0.0%), with a cutoff of 420 eV. Its points began at r²SCAN+rVV10's, and it had no search of its own for other sites or paths.", "PBEsol": "Converged in the same way at its own lattice constant (-1.4%), with a cutoff of 420 eV. Its points began at r²SCAN+rVV10's, and it had no search of its own for other sites or paths.", "HSE06+D3(BJ)": "Single points on r²SCAN+rVV10's structures, at 420 eV, with the search for lower electronic states. D3 has its published weights, under which its coefficients can jump along a path, so the barriers are HSE06's without it. Only each route's highest saddle was repeated.", "search": "The learned potential PET-OMat-S v1.0.0, corrected to this case's 23 r²SCAN+rVV10 points, proposed the structures. From 8 unlike places it found 2 sites and traced 2 paths between sites. Exchange with the surface's atoms isn't covered. Every energy here is DFT's, but which sites a saddle joins, and the stability of each point in other directions, rest on that corrected potential.", "left_out": "The energies have no zero-point or thermal part, and no spin–orbit coupling. The cell is neutral, and the surface has no defects but those named."}, "known_errors": ["Against 87 measured barriers on flat faces, mostly of metals, r²SCAN+rVV10's median error is 26% (0.08 eV), more often too high than too low, which misses our mark of 20%. Between cases that share an adatom or a substrate and differ by over 0.1 eV, it has the right order in 169 of 186 pairs, with a mean error of 47% of the mean difference. The measurements have errors too, and those of different laboratories sometimes differ severalfold. Only 9 of them aren't on metals (Ge(001), Si(001), TiO2(110), graphene), and there the median error is 31% (0.09 eV), or 26% in PBEsol.", "Against 26 measured adsorption energies of metal atoms, nearly all on metals, r²SCAN+rVV10's median error is 26% (0.53 eV; always guessing the measured median gives 15%), and it binds too strongly in 21. That misses our mark of 10%.", "A harder search from other starts, begun on another potential, was made for 10 random cases of this sort. It changed 1 of 8 barriers by over 0.03 eV (+0.03 eV), and 1 more had a value in only one of the searches. Rearranged structures are only met by chance, and it met one over 0.1 eV below the usual search's lowest in none of those cases. In one its lowest site was 0.4 eV (15%) higher.", "In 5 random cases on sheets, a wider cell changed barriers by a mean of 0.01 eV (2% of their mean size) and at most 0.02 eV, and adsorption energies by a mean of 0.03 eV (1% of their mean size) and at most 0.08 eV. In 1 case the larger cell gave no barrier."], "meanings": "An adsorption energy is from the clean slab and the free atom, and is negative where the atom binds. A barrier for hopping is the highest saddle on the lowest route that was found from the adatom's lowest site to a copy of it, less that site's energy. A structure counts as rearranged, and not as a site, if an atom of the slab has left its place, or if the adatom lies over 2 Å below where it would touch the slab from above (by covalent radii).", "doubts": ["Some of these results are doubtful; see the notes after them."], "energies_eV": {"barrier for hopping, in the easiest direction": {"r²SCAN+rVV10": 0.247, "HSE06": 0.286}, "adsorption energy": {"r²SCAN+rVV10": -0.873, "HSE06+D3(BJ)": -0.941}}, "agreement_between_methods": ["The barrier for hopping spans 0.136 eV among these 4 methods, or 52% of their mean size.", "The adsorption energy spans 0.395 eV among these 4 methods, or 44% of their mean size.", "They agree on the sign of each energy that more than one of them gives."], "rates_per_second": {"about": "At 25, 100, 250 and 400 °C, for crossing one copy of that saddle from the site that its barrier counts from, by transition-state theory with no tunnelling or recrossing. Every method takes r²SCAN+rVV10's prefactors, which treat the adatom alone, on a held slab, as a quantum harmonic oscillator. The prefactors haven't been checked against measurements, and an error of 0.1 eV in a barrier changes a rate 49-fold at 25 °C and 5.6-fold at 400 °C.", "hopping, in the easiest direction": {"prefactor": "4.6e12, 4.6e12, 4.5e12, 4.5e12 (from vibrations of 3.3, 3.4 and 3.7 THz at the site, and 2.7 and 3.4 THz across the saddle)", "r²SCAN+rVV10": "3.1e8, 2.1e9, 1.9e10, 6.4e10", "rev-vdW-DF2": "3.0e9, 1.3e10, 7.0e10, 1.8e11", "PBEsol": "1.5e7, 1.9e8, 3.4e9, 1.7e10", "HSE06": "6.7e7, 6.2e8, 7.9e9, 3.3e10", "fastest_over_slowest": "2.0e2, 69, 20, 10"}}, "routes_in_r²SCAN+rVV10": {"barrier for hopping, in the easiest direction": "Routes of this height span the whole plane. On the corrected potential one of them has 2 moves, of 2.0 and 2.0 Å, and advances by (3.5, 0.0) Å."}, "sites_and_saddles_in_r²SCAN+rVV10": {"lowest site": {"place": "the site above Mo", "nearest_neighbours_A": "1 Te at 2.77, 1 Te at 2.80, 1 Te at 2.81", "height_over_the_clean_slab's_outermost_atom_A": 1.79, "most_displaced_atom_of_the_slab": "Mo, by 0.17 Å", "adatom's_Bader_charge_e": 0.61, "adatom's_Hirshfeld_moment_muB": 5.28, "cell's_moment_muB": 5.0, "highest_filled_and_lowest_empty_level_at_the_sampled_k_points_from_the_vacuum_eV": {"r²SCAN+rVV10": [-4.06, -3.73], "HSE06+D3(BJ)": [-4.36, -3.56]}, "atoms_around_the_adatom_A": "Mn 0.00 0.00 0.00; Te 0.00 -2.06 -1.85; Te -1.83 1.15 -1.79; Te 1.83 1.15 -1.79; Mo 0.00 0.11 -3.53; Te -3.59 -1.92 -1.73; Te 3.60 -1.92 -1.73"}, "saddle of the hop": {"energy_over_the_lowest_site_eV": 0.247, "place": "0.9 Å from a hexagon's centre", "nearest_neighbours_A": "1 Te at 2.85, 1 Te at 2.86", "height_over_the_clean_slab's_outermost_atom_A": 2.22, "most_displaced_atom_of_the_slab": "Mo, by 0.04 Å", "adatom's_Bader_charge_e": 0.49, "adatom's_Hirshfeld_moment_muB": 5.32, "cell's_moment_muB": 5.0, "highest_filled_and_lowest_empty_level_at_the_sampled_k_points_from_the_vacuum_eV": {"r²SCAN+rVV10": [-3.84, -3.63], "HSE06+D3(BJ)": [-3.97, -3.44]}, "adatom's_rough_share_of_the_motion_along_the_path": 0.96, "atoms_around_the_adatom_A": "Mn 0.00 0.00 0.00; Te 0.96 -1.50 -2.23; Te -0.83 1.59 -2.23; Te -2.56 -1.47 -2.18; Te 2.74 1.59 -2.21; Mo 0.97 0.57 -4.00"}, "other site 1": {"energy_over_the_lowest_site_eV": 0.155, "place": "a hexagon's centre", "nearest_neighbours_A": "2 Te at 2.95, 1 Te at 2.96", "height_over_the_clean_slab's_outermost_atom_A": 2.15, "most_displaced_atom_of_the_slab": "Mo, by 0.03 Å", "adatom's_Bader_charge_e": 0.52, "adatom's_Hirshfeld_moment_muB": 5.3, "cell's_moment_muB": 5.0, "highest_filled_and_lowest_empty_level_at_the_sampled_k_points_from_the_vacuum_eV": {"r²SCAN+rVV10": [-3.84, -3.62]}, "atoms_around_the_adatom_A": "Mn 0.00 0.00 0.00; Te -1.76 -1.02 -2.13; Te 0.00 2.04 -2.13; Te 1.77 -1.02 -2.13; Mo -1.77 1.02 -3.93; Mo 0.00 -2.05 -3.93; Mo 1.78 1.02 -3.93"}}, "clean_surface": {"band_edges_on_a_Γ_centred_3x3_mesh_from_the_vacuum_eV": {"r²SCAN+rVV10": [-5.07, -3.9], "HSE06+D3(BJ)": [-5.21, -3.7]}, "the_same_at_the_k_points_of_the_adatom's_runs,_which_can_miss_the_edges": {"r²SCAN+rVV10": [-5.17, -3.78], "HSE06+D3(BJ)": [-5.31, -3.57]}}, "free_atom": {"moment_muB": {"r²SCAN+rVV10": 5.0, "rev-vdW-DF2": 5.0, "PBEsol": 5.0, "HSE06+D3(BJ)": 5.0}}, "notes_on_the_results": {"doubts": ["In HSE06+D3(BJ) the spin differs between a site and its saddle. The barrier assumes that it changes freely, and a crossing of the two states elsewhere on the path could lie higher."]}, "run_times": ["r²SCAN+rVV10 scan of a sheet's lattice constant in the DFT code (3 atoms): 17 s on 8 vCPUs (AMD EPYC).", "r²SCAN+rVV10 relaxation of a clean slab (48 atoms): 219 s on 16 vCPUs (AMD EPYC).", "search for sites and paths on the learned potential PET-OMat-S v1.0.0 (49 atoms): 35 s on 8 vCPUs (Intel Xeon).", "r²SCAN+rVV10 single points that steer the search in the DFT code, 5 runs (49 atoms): 15 to 30 s each on one H100.", "search for sites and paths on the learned potential PET-OMat-S v1.0.0, corrected to the DFT points so far, 3 runs (49 atoms): 127 to 162 s each on 8 vCPUs (AMD EPYC).", "r²SCAN+rVV10 points that settle a minimum, and its search for lower states, in the DFT code, 2 runs (49 atoms): 44 to 61 s each on one H100.", "r²SCAN+rVV10 points that settle a saddle, and its search for lower states, in the DFT code (49 atoms): 57 s on one H100.", "r²SCAN+rVV10 single point of a clean slab, with the search for lower states, in the DFT code (48 atoms): 861 s on 16 vCPUs (Intel Xeon).", "r²SCAN+rVV10 states of a free atom in the DFT code (1 atoms): 39 s on 8 vCPUs (AMD EPYC).", "r²SCAN+rVV10 single point of a clean slab, for its band edges, in the DFT code (48 atoms): 10 s on 32 vCPUs (Intel Xeon).", "r²SCAN+rVV10 single points for the adatom's vibrations in the DFT code, 2 runs (49 atoms): 27 s each on one H100.", "rev-vdW-DF2 scan of a sheet's lattice constant in the DFT code (3 atoms): 22 s on 8 vCPUs (AMD EPYC).", "rev-vdW-DF2 relaxation of a clean slab, 2 runs (48 atoms): 20 to 241 s each on 16 vCPUs (Intel Xeon 6975P-C, Intel Xeon Platinum 8488C).", "rev-vdW-DF2 single point of a clean slab, with the search for lower states, in the DFT code (48 atoms): 79 s on 16 vCPUs (AMD EPYC).", "rev-vdW-DF2 states of a free atom in the DFT code (1 atoms): 22 s on 8 vCPUs (AMD EPYC).", "rev-vdW-DF2 points that settle a minimum, and its search for lower states, in the DFT code, 2 runs (49 atoms): 25 to 48 s each on one H100.", "rev-vdW-DF2 points that settle a saddle, and its search for lower states, in the DFT code (49 atoms): 34 s on one H100.", "PBEsol scan of a sheet's lattice constant in the DFT code (3 atoms): 17 s on 8 vCPUs (AMD EPYC).", "PBEsol relaxation of a clean slab, 2 runs (48 atoms): 15 to 191 s each on 16 vCPUs (AMD EPYC, Intel Xeon).", "PBEsol single point of a clean slab, with the search for lower states, in the DFT code (48 atoms): 82 s on 16 vCPUs (Intel Xeon).", "PBEsol states of a free atom in the DFT code (1 atoms): 10 s on 8 vCPUs (AMD EPYC).", "PBEsol points that settle a minimum, and its search for lower states, in the DFT code, 2 runs (49 atoms): 37 to 38 s each on one H100.", "PBEsol points that settle a saddle, and its search for lower states, in the DFT code (49 atoms): 30 s on one H100.", "HSE06+D3(BJ) single point of a clean slab, with the search for lower states, in the DFT code (48 atoms): 46 s on one H100.", "HSE06+D3(BJ) states of a free atom in the DFT code (1 atoms): 39 s on 8 vCPUs (Intel Xeon).", "HSE06+D3(BJ) single point of a clean slab, for its band edges, in the DFT code (48 atoms): 9 s on one H100.", "HSE06+D3(BJ) single points, with the search for lower states, in the DFT code (49 atoms): 213 s on one H100."]}